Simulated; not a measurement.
{"material": "amorphous SiO₂/largely crystalline HfO₂ with an oxide layer of 75% Sc and 25% Ga", "family": "dipole layers between amorphous silica and largely crystalline hafnia", "design": {"dopant": "Ga", "codopant": "Sc", "share": 75}, "added_cations_1e14_per_cm2": {"Ga": 1.81, "Sc": 5.44}, "method": "Learned potentials made this structure. NEP89 quenched the two films, and PET-MAD relaxed them, and then, with every mass set to 25 u, melted the middle of the stack at 5000 K, held it at 3200 K for 4.5 ps, cooled it to 1400 K in 9 ps and then to 100 K, and relaxed it. r²SCAN at 500 eV (PAW, Γ point, dipole correction) then relaxed it for up to 12 steps, towards 0.12 eV/Å. Atoms tagged 0 stayed where the potentials put them, and those tagged 2 moved as one body. The undoped stacks' and crystalline oxides' values were calculated beforehand in the DFT code, with the same PAW files. A threshold shift is the vacuum step of a blank, which is the same stack with a layer of HfO₂, less this stack's.", "check_against_measurements": "This method missed its check: for six elements, differences between mean shifts were 0.32 V off, where 0.25 was allowed and predicting no change gives 0.44. That supports a large change's direction, and not its size. The other quantities are unchecked. No measured shift was compared for Ga. Measured with Sc alone, in other stacks: −0.05 V for a whole film of its oxide, with fixed charge taken out (Adachi et al., ECS Transactions 11(4), 157, 2007).", "limits": "There is no silicon channel, gate metal or fixed charge, and the layer was put at the interface by hand. The potentials have no explicit long-range electrostatics. PET-MAD's energies favour large dipoles more than r²SCAN's do, so it probably exaggerates differences between layers. The slab's free faces can set its gap. The melt's height is fixed by an assumed volume for each oxide, which the added thickness mostly repeats.", "note": "This is one small glass. Its step scatters from glass to glass by 0.6 to 1.2 V, depending on the layer, so only the mean of many is a prediction. A state's shares are as the DFT code divides it among the atoms, and another division would give other shares.", "zero_of_the_shifts": "The blank only adds HfO₂ to HfO₂, which should shift nothing, yet its vacuum step lies 0.26 ± 0.05 V from that of the stack with no layer, for an unknown cause. So the zero of these shifts is unsure by about that much, and those from the blank were mostly more negative than the measured ones. This layer's mean shift is negative from the blank and positive from the stack with no layer, so the calculation doesn't show which way it moves a threshold.", "threshold_shift_of_all_cells_V": {"mean": -0.206, "standard_error": 0.065, "cells": 125, "mean_from_the_stack_with_no_layer": 0.062}, "r2SCAN": {"vacuum_step_hafnia_less_silica_eV": -1.091, "slab_gap_eV": 4.291, "highest_filled_state_shares": {"O": 0.95, "Si": 0.04, "Hf": 0.0, "Sc": 0.01, "Ga": 0.0}, "lowest_empty_state_shares": {"O": 0.27, "Si": 0.02, "Hf": 0.02, "Sc": 0.69, "Ga": 0.01}, "threshold_shift_V": -0.337, "largest_force_left_eV_per_angstrom": 0.092, "dopants": {"Ga": {"effective_coordination_number": 4.38, "oxygen_bond_angstrom": 1.903, "share_of_its_oxygens_on_Si": 0.22, "share_of_its_oxygens_on_Hf": 0.89}, "Sc": {"effective_coordination_number": 4.86, "oxygen_bond_angstrom": 2.06, "share_of_its_oxygens_on_Si": 0.71, "share_of_its_oxygens_on_Hf": 0.38}}, "Si_O_Si_bridges": 38, "oxygens_on_one_Si": 20, "O_O_bonds": 0}, "structure_from_the_learned_potentials": {"cell_angstrom": [10.5, 10.5, 29.0], "elements": "O Si Si Si O O O Si O O O Si Si O Si O Si Si Si O Si O O Si O O O Si Si O O O O O Si O O Si O O Si O O O O Si O O Si O O O O Si O Si O O O Si Si O O Si O O O O O O O O O O O O O O O Hf O O O Hf O O O Hf O O Hf O Hf O O O O Hf O O O Hf O O Hf O O Hf Hf Hf O O O Hf O Hf O O O O O Hf Hf Hf Hf O O O Hf Hf O O Hf O O O Hf Hf Hf O Hf O O O O O Sc O O Sc Ga Sc O Sc Ga Sc Sc O O O O O O O", "tags": "00111100000110111001000110100110001110100111110011010100111110001101111012212111111212121221211121122221122121122121221212122111122212221121222111111111111111111111", "positions_angstrom": [[3.377, 3.662, 5.987], [4.443, 4.417, 6.971], [6.985, 6.36, 9.171], [4.711, 9.241, 14.796], [8.426, 0.564, 15.802], [1.824, 6.479, 12.054], [4.053, 10.207, 8.436], [3.452, 9.07, 7.433], [10.32, 10.194, 5.801], [0.429, 7.787, 7.084], [9.6, 4.135, 7.298], [4.188, 8.606, 11.87], [4.967, 10.258, 9.787], [0.727, 4.237, 5.343], [8.714, 2.091, 13.378], [4.379, 0.668, 10.938], [1.403, 7.877, 11.346], [1.226, 7.245, 8.432], [0.24, 4.218, 8.417], [3.545, 5.164, 10.696], [5.361, 7.169, 6.915], [0.87, 9.965, 8.256], [9.397, 2.346, 5.31], [9.879, 0.141, 15.212], [0.294, 1.421, 10.238], [4.699, 8.564, 6.529], [9.456, 2.873, 12.167], [9.644, 3.925, 5.712], [10.428, 0.563, 8.931], [2.679, 8.837, 11.291], [9.111, 10.122, 9.37], [4.219, 6.012, 6.848], [7.773, 5.666, 7.943], [6.551, 6.678, 5.923], [2.971, 3.467, 14.187], [4.352, 9.523, 13.228], [10.142, 3.889, 9.863], [0.819, 9.331, 6.755], [4.125, 10.262, 15.906], [2.749, 7.837, 8.27], [1.814, 3.294, 6.19], [8.061, 7.107, 10.074], [3.721, 2.215, 13.539], [1.543, 6.206, 14.97], [5.21, 3.168, 10.952], [3.337, 5.809, 12.15], [6.019, 4.172, 6.578], [0.948, 5.666, 8.528], [7.812, 0.406, 10.075], [6.455, 0.214, 9.268], [9.992, 1.498, 7.677], [0.231, 8.486, 12.263], [1.41, 1.772, 5.78], [4.761, 4.334, 9.982], [2.364, 9.515, 6.305], [7.235, 5.285, 6.433], [4.338, 7.073, 12.366], [1.349, 3.457, 14.088], [0.64, 7.783, 9.894], [9.658, 2.571, 10.623], [8.191, 6.613, 13.578], [4.112, 3.984, 8.496], [5.928, 7.349, 8.443], [10.37, 1.303, 6.096], [6.33, 9.266, 14.88], [9.602, 9.077, 14.847], [1.483, 3.366, 7.788], [7.867, 10.115, 11.486], [5.18, 8.838, 10.62], [7.438, 5.274, 13.128], [6.086, 5.26, 9.904], [8.346, 4.826, 5.317], [9.783, 2.12, 17.673], [3.335, 5.335, 21.873], [10.333, 0.084, 21.87], [8.554, 1.652, 20.046], [6.833, 7.863, 21.682], [6.462, 1.33, 17.755], [6.357, 2.999, 15.678], [3.354, 7.709, 19.461], [5.101, 7.002, 19.986], [4.856, 3.492, 18.91], [1.521, 1.272, 20.03], [10.334, 3.861, 23.258], [0.998, 9.283, 18.516], [8.582, 2.568, 23.63], [8.545, 6.626, 20.062], [1.584, 1.198, 22.152], [1.973, 3.665, 19.258], [5.083, 7.82, 23.638], [3.335, 3.86, 23.255], [7.445, 3.694, 18.294], [5.086, 1.197, 22.152], [0.902, 4.443, 16.785], [1.566, 6.792, 20.03], [6.126, 8.981, 17.875], [3.332, 2.609, 21.669], [8.119, 2.352, 16.664], [5.068, 1.171, 20.084], [1.588, 5.008, 23.689], [3.334, 0.082, 21.866], [8.584, 6.453, 22.17], [1.583, 2.567, 23.623], [8.755, 4.69, 16.33], [2.112, 10.151, 17.096], [8.584, 10.264, 23.686], [10.335, 5.337, 21.877], [8.626, 5.395, 18.252], [10.333, 9.117, 23.265], [10.402, 2.442, 19.496], [3.632, 9.312, 18.412], [5.084, 2.566, 23.624], [10.326, 2.613, 21.671], [0.116, 4.638, 15.058], [5.084, 5.007, 23.688], [10.228, 8.13, 19.51], [10.325, 7.864, 21.683], [8.581, 7.821, 23.644], [8.59, 9.179, 19.469], [6.833, 2.611, 21.67], [2.932, 6.499, 17.783], [8.583, 1.2, 22.155], [6.672, 2.324, 19.535], [5.086, 6.449, 22.166], [6.835, 3.86, 23.258], [9.628, 0.729, 13.639], [7.169, 6.717, 17.98], [0.727, 0.546, 15.931], [6.986, 8.015, 19.496], [3.334, 9.116, 23.261], [6.836, 5.336, 21.874], [1.585, 10.263, 23.683], [1.271, 5.312, 18.454], [5.083, 10.262, 23.684], [1.581, 7.821, 23.636], [8.586, 5.009, 23.69], [4.972, 3.729, 16.886], [3.317, 2.222, 19.519], [6.834, 9.115, 23.264], [3.431, 1.241, 17.774], [1.584, 6.45, 22.166], [6.835, 0.082, 21.87], [3.332, 7.86, 21.681], [10.23, 6.725, 18.018], [7.588, 6.848, 15.077], [1.867, 8.644, 15.74], [9.017, 8.453, 10.975], [4.399, 7.705, 15.339], [5.616, 5.455, 16.265], [7.802, 9.86, 13.663], [5.069, 0.008, 17.621], [0.541, 7.827, 14.257], [8.067, 7.99, 12.748], [7.133, 4.74, 15.014], [2.789, 7.042, 16.013], [5.146, 1.835, 12.299], [6.262, 7.484, 16.362], [3.514, 4.816, 13.381], [9.776, 6.24, 13.874], [8.892, 3.07, 14.656], [7.207, 1.507, 13.164], [10.041, 4.41, 19.319], [3.417, 3.642, 15.746], [8.243, 1.968, 10.08]]}, "structure_after_r2SCAN": {"cell_angstrom": [10.5, 10.5, 29.0], "elements": "O Si Si Si O O O Si O O O Si Si O Si O Si Si Si O Si O O Si O O O Si Si O O O O O Si O O Si O O Si O O O O Si O O Si O O O O Si O Si O O O Si Si O O Si O O O O O O O O O O O O O O O Hf O O O Hf O O O Hf O O Hf O Hf O O O O Hf O O O Hf O O Hf O O Hf Hf Hf O O O Hf O Hf O O O O O Hf Hf Hf Hf O O O Hf Hf O O Hf O O O Hf Hf Hf O Hf O O O O O Sc O O Sc Ga Sc O Sc Ga Sc Sc O O O O O O O", "tags": "00111100000110111001000110100110001110100111110011010100111110001101111012212111111212121221211121122221122121122121221212122111122212221121222111111111111111111111", "positions_angstrom": [[3.377, 3.662, 5.987], [4.443, 4.417, 6.971], [6.976, 6.35, 9.172], [4.38, 9.41, 14.815], [8.054, 0.703, 15.811], [1.681, 6.474, 11.984], [4.053, 10.207, 8.436], [3.452, 9.07, 7.433], [10.32, 10.194, 5.801], [0.429, 7.787, 7.084], [9.6, 4.135, 7.298], [4.006, 8.679, 11.899], [4.919, 10.29, 9.809], [0.727, 4.237, 5.343], [8.51, 2.182, 13.371], [4.31, 0.746, 10.907], [1.261, 7.89, 11.336], [1.226, 7.245, 8.432], [0.24, 4.218, 8.417], [3.529, 5.3, 10.66], [5.361, 7.169, 6.915], [0.87, 9.965, 8.256], [9.397, 2.346, 5.31], [9.522, 0.249, 15.298], [0.246, 1.426, 10.254], [4.699, 8.564, 6.529], [9.313, 2.885, 12.149], [9.644, 3.925, 5.712], [10.428, 0.563, 8.931], [2.52, 8.874, 11.269], [9.077, 10.149, 9.373], [4.219, 6.012, 6.848], [7.773, 5.666, 7.943], [6.551, 6.678, 5.923], [2.698, 3.55, 14.177], [4.052, 9.644, 13.233], [10.14, 3.893, 9.866], [0.819, 9.331, 6.755], [3.762, 10.43, 15.905], [2.749, 7.837, 8.27], [1.814, 3.294, 6.19], [8.023, 7.097, 10.108], [3.435, 2.29, 13.525], [1.247, 6.304, 14.988], [5.073, 3.254, 11.027], [3.208, 5.87, 12.13], [6.019, 4.172, 6.578], [0.948, 5.666, 8.528], [7.773, 0.457, 10.052], [6.41, 0.208, 9.272], [9.992, 1.498, 7.677], [0.081, 8.482, 12.268], [1.41, 1.772, 5.78], [4.711, 4.392, 9.989], [2.364, 9.515, 6.305], [7.235, 5.285, 6.433], [4.159, 7.16, 12.442], [1.076, 3.584, 14.073], [0.568, 7.796, 9.86], [9.606, 2.584, 10.613], [7.901, 6.734, 13.607], [4.112, 3.984, 8.496], [5.928, 7.349, 8.443], [10.37, 1.303, 6.096], [6.004, 9.413, 14.876], [9.268, 9.187, 14.906], [1.483, 3.366, 7.788], [7.796, 10.215, 11.487], [5.065, 8.894, 10.694], [7.172, 5.4, 13.117], [6.082, 5.238, 9.885], [8.346, 4.826, 5.317], [9.312, 2.262, 17.739], [2.796, 5.489, 21.918], [9.794, 0.238, 21.915], [8.024, 1.816, 20.09], [6.294, 8.016, 21.727], [5.955, 1.536, 17.746], [5.996, 3.154, 15.629], [2.809, 7.873, 19.507], [4.57, 7.193, 20.018], [4.334, 3.635, 18.936], [1.005, 1.4, 20.066], [9.796, 4.015, 23.303], [0.692, 9.272, 18.67], [8.044, 2.721, 23.675], [8.029, 6.75, 20.098], [1.045, 1.351, 22.197], [1.433, 3.8, 19.347], [4.544, 7.973, 23.683], [2.796, 4.013, 23.3], [6.892, 3.856, 18.288], [4.547, 1.35, 22.197], [0.512, 4.528, 16.805], [1.039, 6.874, 20.084], [5.75, 9.163, 17.875], [2.794, 2.762, 21.714], [7.716, 2.506, 16.657], [4.563, 1.33, 20.125], [1.049, 5.161, 23.734], [2.795, 0.235, 21.912], [8.045, 6.607, 22.214], [1.044, 2.721, 23.668], [8.316, 4.764, 16.35], [1.71, 10.225, 17.207], [8.045, 10.418, 23.731], [9.796, 5.491, 21.922], [8.126, 5.521, 18.254], [9.794, 9.27, 23.31], [9.902, 2.6, 19.562], [3.274, 9.402, 18.412], [4.545, 2.72, 23.669], [9.788, 2.766, 21.716], [-0.197, 4.709, 15.056], [4.546, 5.16, 23.733], [9.741, 8.207, 19.562], [9.786, 8.017, 21.728], [8.042, 7.974, 23.689], [8.13, 9.287, 19.497], [6.294, 2.764, 21.715], [2.464, 6.624, 17.844], [8.044, 1.354, 22.2], [6.157, 2.48, 19.569], [4.547, 6.602, 22.211], [6.296, 4.013, 23.302], [9.388, 0.82, 13.715], [6.699, 6.874, 18.012], [0.32, 0.656, 16.094], [6.494, 8.162, 19.528], [2.795, 9.269, 23.306], [6.297, 5.489, 21.919], [1.046, 10.416, 23.728], [0.784, 5.438, 18.482], [4.544, 10.416, 23.729], [1.042, 7.974, 23.681], [8.047, 5.162, 23.735], [4.643, 3.849, 16.92], [2.803, 2.369, 19.552], [6.295, 9.268, 23.309], [2.941, 1.337, 17.841], [1.045, 6.603, 22.211], [6.296, 0.236, 21.915], [2.793, 8.014, 21.726], [9.739, 6.841, 18.028], [7.22, 6.977, 15.071], [1.497, 8.741, 15.829], [8.876, 8.506, 11.018], [4.04, 7.883, 15.38], [5.22, 5.601, 16.278], [7.526, 9.969, 13.672], [4.64, 0.15, 17.632], [0.235, 7.939, 14.326], [7.848, 8.109, 12.768], [6.716, 4.906, 14.989], [2.46, 7.148, 16.062], [4.926, 1.91, 12.346], [5.898, 7.645, 16.371], [3.307, 4.865, 13.361], [9.468, 6.363, 13.964], [8.647, 3.175, 14.644], [7.002, 1.598, 13.143], [9.535, 4.558, 19.329], [3.118, 3.721, 15.746], [8.203, 2.013, 10.008]]}, "run_times": ["melt and quench of 2 cells with the learned potential PET-MAD, 64 runs (164 atoms): 4,152 to 5,146 s each on 4 vCPUs (AMD EPYC).", "r²SCAN relaxation, 127 runs (164 atoms): 97 to 1,127 s each on 16 vCPUs (AMD EPYC, Intel Xeon).", "HSE06 single point, 4 runs (164 atoms): 407 to 981 s each on 16 vCPUs (AMD EPYC, Intel Xeon)."]}